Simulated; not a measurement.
{"formula": "Ag6Te2Se", "space_group": "C2/m", "property": "band gap", "method": {"name": "HSE06, without phonons or spin–orbit coupling, but for the values that name the coupling", "program": "dft", "known_error": "In our tests HSE06 closed several narrow gaps, of up to 0.3 eV, and an optical one of 0.75 eV. A zero can also be false where the real crystal has a lower symmetry."}, "notes": ["The calculation keeps the crystal's symmetry, so it could miss a gap that needs orbitals or charges to order, or atoms to pair.", "The remaining notes are on the crystal's structure and ground state.", "r²SCAN puts Cu's and Ag's filled d levels too high, so such a compound's gap is typically 0.6 to 1.1 eV too narrow, and can close."], "values": {"band_gap_eV": 0.0, "band_gap_with_spin_orbit_eV": 0.0}, "structure": {"cell": {"a": 14.852, "b": 6.236, "c": 4.807, "beta": 107.61}, "sites": [["Ag", "4g", 0, 0.2439, 0], ["Ag", "8j", 0.1613, 0.2377, 0.7622], ["Te", "4i", 0.3314, 0, 0.7487], ["Se", "2c", 0, 0, 0.5]], "relaxed_in": "r²SCAN", "starting_structure": "a calculated one from the Alexandria database"}, "ground_state": {"method": "r²SCAN", "program": "dft", "energy_above_hull_meV_per_atom": 32, "band_gap_eV": 0.0, "band_gap_with_spin_orbit_eV": 0.0, "magnetic_order": "none"}, "notes_on_the_results": {"notes": ["The bands touch, cross or nearly do, so any gap is under 0.05 eV.", "The band edges aren't followed once the gap has closed, so how far the bands overlap or have crossed is unknown.", "When HSE06 is made self-consistent with spin–orbit coupling, any gap is still under 0.05 eV."]}, "run_times": {"this_property": ["HSE06 single point with band energies (9 atoms, 75 k-points, bands at 4 k-points): 1.9 min on 16 vCPUs (AMD EPYC).", "HSE06 single point (9 atoms, 75 k-points): 71 s on 16 vCPUs (AMD EPYC).", "HSE06+SOC single point with band energies, 4 runs (9 atoms, 75 k-points): from 3.2 min (bands at 2 k-points) to 4.5 min (bands at 11 k-points) on 32 vCPUs (AMD EPYC), summing to 16 min.", "Together these used 9.4 vCPU-hours."]}}